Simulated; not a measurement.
{"material": "amorphous Al₅₉Ti₂₉Zr₁₂ oxide", "nominal_atomic_percent": {"Al": 21.81, "O": 63.03, "Ti": 10.72, "Zr": 4.44}, "how_its_cells_were_made": "The learned potential PET-MAD-S 1.6 cooled 6 melts of about 101 atoms (starting temperature 3100 to 3500 K) at 67 to 77 K/ps, with its pressure corrected to DFT's, to 45% of their starting temperature, and then to 300 K in a few ps. VASP, in r²SCAN+rVV10 without spin, then relaxed each glass's atoms and volume at 0 K. Springs kept the hot anions from pairing. So fast a quench leaves more disorder than a real glass has, and the composition may really crystallise or unmix.", "cell": "Number 4 of 6. One cell's values scatter about the glass's.", "atoms_in_the_cell": {"Al": 22, "O": 63, "Ti": 10, "Zr": 5}, "structure": {"method": "A learned potential's quench, last relaxed in r²SCAN+rVV10 by our DFT code.", "cubic_cell_side_angstrom": 10.382, "positions_angstrom": {"Al": [[7.81, 9.71, 0.42], [4.23, 2.46, 9.92], [5.93, 3.75, 8.0], [7.56, 1.3, 3.22], [1.95, 3.58, 3.72], [3.49, 2.41, 6.44], [1.77, 5.55, 1.51], [4.71, 4.46, 5.08], [9.72, 3.04, 3.7], [0.53, 3.05, 6.67], [8.03, 4.52, 5.9], [5.19, 0.11, 1.63], [7.38, 2.58, 0.6], [3.53, 7.89, 1.59], [2.71, 0.09, 9.75], [4.59, 2.66, 2.48], [8.48, 6.09, 7.98], [4.84, 5.63, 0.06], [3.69, 7.89, 8.96], [5.36, 0.43, 4.93], [6.64, 7.84, 8.6], [7.78, 5.66, 0.47]], "O": [[2.55, 2.01, 10.18], [5.02, 8.77, 1.86], [3.31, 8.48, 5.67], [8.27, 4.0, 10.33], [6.6, 9.46, 9.4], [3.79, 9.55, 8.26], [10.21, 2.22, 0.41], [1.41, 4.56, 7.05], [7.8, 8.18, 1.49], [8.77, 2.91, 6.36], [6.03, 6.81, 3.49], [6.71, 2.12, 8.25], [2.58, 8.05, 3.03], [5.16, 7.18, 9.62], [6.2, 5.32, 1.14], [9.29, 1.25, 3.62], [1.21, 0.11, 0.44], [3.94, 6.08, 5.12], [1.01, 7.37, 6.45], [8.18, 7.85, 7.42], [8.6, 5.83, 2.03], [0.74, 7.58, 9.17], [4.83, 4.15, 9.4], [7.6, 2.82, 2.35], [0.59, 6.95, 1.37], [9.11, 5.89, 6.26], [6.97, 0.06, 2.06], [0.6, 3.15, 4.9], [6.13, 0.09, 6.79], [6.47, 5.03, 5.18], [2.81, 8.6, 0.07], [9.92, 5.41, 8.74], [1.39, 10.26, 8.41], [5.71, 9.14, 4.51], [8.96, 0.43, 7.47], [2.96, 6.5, 8.28], [1.99, 5.32, 3.27], [7.69, 6.67, 9.48], [8.04, 1.08, 10.35], [4.84, 1.04, 3.13], [2.93, 3.02, 2.18], [3.85, 0.78, 5.74], [9.4, 9.32, 10.07], [5.5, 2.49, 0.88], [8.32, 8.29, 4.09], [0.54, 3.31, 2.48], [4.43, 0.44, 0.07], [3.24, 3.37, 4.91], [8.6, 4.26, 4.19], [1.29, 4.49, 0.2], [7.27, 4.79, 7.61], [3.44, 6.16, 1.06], [0.59, 9.65, 5.27], [5.58, 7.65, 7.13], [0.03, 6.97, 4.1], [4.19, 1.76, 8.25], [1.83, 1.78, 6.71], [5.21, 3.95, 3.4], [6.89, 1.36, 4.84], [10.36, 2.67, 8.38], [1.6, 0.89, 2.94], [10.19, 9.16, 2.26], [4.88, 3.56, 6.62]], "Ti": [[5.45, 0.32, 8.39], [9.49, 7.41, 2.6], [0.28, 10.32, 3.55], [0.66, 8.5, 0.22], [4.94, 7.65, 5.5], [1.26, 6.15, 7.87], [10.18, 3.88, 9.77], [6.66, 8.36, 2.99], [1.44, 2.0, 1.34], [7.73, 1.44, 6.77]], "Zr": [[6.97, 4.91, 3.17], [2.22, 10.12, 6.56], [2.11, 6.96, 4.57], [10.03, 0.78, 9.32], [9.43, 7.85, 5.82]]}}, "density": {"method": "The volume that VASP's r²SCAN+rVV10 gave after the learned potential's quench.", "known_error": "It was 4% from the measured density (root mean square) in 45 oxide glasses and dense films.", "g_per_cm3": 3.76}, "thermal_conductivity": {"method": "Calculated by the harmonic theory of Allen and Feldman, in r²SCAN+rVV10 without spin, by our plane-wave PAW DFT code. That relaxed the cell's atoms again at its volume, to 0.003 eV/Å, and found its force constants by perturbation theory, at 500 eV and Γ. They were interpolated to 4×4×4 wavevectors, with the long-ranged forces of the Born charges. A mode's diffusivity sums its couplings to the others by the heat flux, and we gave that sum's delta function a Gaussian's standard deviation of 1.4 meV, which is four spacings of the lower half of the modes. The modes have Bose–Einstein statistics, and the structure is frozen at every temperature. Anharmonicity, the long free paths of sound waves, any electrons' heat and a film's interfaces are left out.", "known_error": "It usually reads low, and it failed its check on films. For about 55 bulk oxide glasses at room temperature, it gave a median 0.8 of the measured value, and 0.65 to 1.1 for eight in ten. About a quarter of those were measured as diffusivities, which we multiplied by our own heat capacities. For 19 oxide and nitride films the median was 0.8 too, but that range was 0.5 to 1.6, and it predicted the changes between one laboratory's films no better than assuming none. In–Zn and In–Ga–Zn oxides read 0.45 to 0.75, and no oxide of Hf or Zr could be checked. Other temperatures are nearly unchecked, and the cold values can be much lower still, as Si₃N₄'s was at 100 K.", "at_300_k_w_per_m_k": 1.27, "along_x_y_and_z_at_300_k_w_per_m_k": [1.27, 1.24, 1.3], "by_temperature_w_per_m_k": {"100 K": 0.517, "150 K": 0.792, "200 K": 1.0, "250 K": 1.15, "300 K": 1.27, "400 K": 1.41, "500 K": 1.5, "600 K": 1.55}}, "dielectric_response": {"method": "Perturbation theory in r²SCAN+rVV10 by our DFT code, on a shifted 2×2×2 mesh, with the ions' part from the harmonic modes at Γ. One soft mode can dominate that part in a cell.", "known_error": "These weren't themselves checked against measurements. In 356 oxide cells both constants were a median 2% above those of a method in VASP, whose static constant erred by about 25% against measured oxides. That one was 1.6 to 1.8 times too high for five of nine films with much La or Zr, and only 0.4 to 0.6 of the four highest measured constants, those of Nb₂O₅, SrTa₂O₆, LaLuO₃ and a bismuth borate.", "electronic_dielectric_constant": 3.77, "static_dielectric_constant": 13.8, "mean_born_charges_e": {"Al": 3.02, "O": -2.14, "Ti": 4.36, "Zr": 4.89}}, "run_times": ["r²SCAN+rVV10 relaxation, perturbation theory with a field and Allen–Feldman sums in our DFT code (100 atoms): 387 s on 16 vCPUs (AMD EPYC)."]}